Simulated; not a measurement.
{"series": "The resistance of grain boundaries in Ir (fcc): symmetric tilt about [11-2]", "what_changes": "the tilt angle, which is 0° on (1-10). A member keeps its usual name, which may be another description of the same boundary.", "about": "These values are gathered from the members' own records, and the series may have further members that aren't given here. A pair of members is compared in the methods that have both. The methods disagree on it if two put it in opposite orders, each by more than any stated margin, and it's otherwise too close to tell if one is within that margin. Signs are counted likewise. A percentage is null where the mean size is within the margin. Agreement between methods doesn't show that they're right.", "quantities": [{"quantity": "the specific resistance at 300 K, in fΩ m²", "methods_and_checks": ["Landauer transmission from plane-wave DFT, in r²SCAN, PBEsol, LAK (the meta-GGA of Lebeda, Aschebrock and Kümmel) and PBEsol+SOC (with spin–orbit coupling), across one flat, ordered boundary that r²SCAN relaxed from potentials' proposals. The resistance leaves out the perfect crystals' ballistic one. This method missed its lab check. As a share of what measured polycrystals show for each boundary crossed, which is itself uncertain by up to twofold, the median resistance of clean coincidence boundaries was about 90% in Al, 20% in Cu and 20% in Ni. Against less certain measurements it was about 50% in Au and 80% in Mo. Aluminium's coherent twin resisted 9 times as much as in its one measurement, in each of two programs. Earlier studies by this method missed too, as real boundaries in bulk metals resisted more than the calculated ones."], "members": [{"member": "Σ75 (7-51)[11-2] symmetric tilt boundary, at 23.1°", "r²SCAN": 0.475, "PBEsol": 0.462, "LAK": 0.504, "PBEsol+SOC": 0.497}, {"member": "Σ53 (6-41)[11-2] symmetric tilt boundary, at 27.5°", "note": "In the transmission's longer slab r²SCAN leaves a force of 0.10 eV/Å on a relaxed atom.", "r²SCAN": 0.546, "PBEsol": 0.534, "LAK": 0.576, "PBEsol+SOC": 0.566}, {"member": "Σ55 (9-52)[11-2] symmetric tilt boundary, at 38.6°", "note": "In the transmission's longer slab r²SCAN leaves a force of 0.12 eV/Å on a relaxed atom.", "r²SCAN": 0.618, "PBEsol": 0.603, "LAK": 0.653, "PBEsol+SOC": 0.638}, {"member": "Σ21 (4-21)[11-2] symmetric tilt boundary, at 44.4°", "r²SCAN": 0.597, "PBEsol": 0.58, "LAK": 0.632, "PBEsol+SOC": 0.619}, {"member": "Σ31 (7-32)[11-2] symmetric tilt boundary, at 52.2°", "note": "In the transmission's longer slab r²SCAN leaves a force of 0.11 eV/Å on a relaxed atom.", "r²SCAN": 0.501, "PBEsol": 0.491, "LAK": 0.525, "PBEsol+SOC": 0.539}, {"member": "Σ11 (113)[1-10] symmetric tilt boundary, at 63.0°", "r²SCAN": 0.286, "PBEsol": 0.281, "LAK": 0.3, "PBEsol+SOC": 0.331}, {"member": "Σ77 (8-23)[11-2] symmetric tilt boundary, at 72.6°", "note": "In PBEsol+SOC: the program didn't reach its target for the k-points.", "r²SCAN": 0.433, "PBEsol": 0.424, "LAK": 0.455, "PBEsol+SOC": 0.472}, {"member": "Σ15 (5-12)[11-2] symmetric tilt boundary, at 78.5°", "r²SCAN": 0.505, "PBEsol": 0.496, "LAK": 0.53, "PBEsol+SOC": 0.547}, {"member": "Σ59 (7-13)[11-2] symmetric tilt boundary, at 85.1°", "r²SCAN": 0.624, "PBEsol": 0.609, "LAK": 0.659, "PBEsol+SOC": 0.654}, {"member": "Σ49 (9-14)[11-2] symmetric tilt boundary, at 88.8°", "r²SCAN": 0.626, "PBEsol": 0.613, "LAK": 0.662, "PBEsol+SOC": 0.646}, {"member": "Σ5 (210)[001] symmetric tilt boundary, at 101.5°", "note": "In the transmission's longer slab r²SCAN leaves a force of 0.10 eV/Å on a relaxed atom.", "r²SCAN": 0.458, "PBEsol": 0.45, "LAK": 0.487, "PBEsol+SOC": 0.498}, {"member": "Σ33 (714)[11-2] symmetric tilt boundary, at 117.0°", "note": "In PBEsol+SOC: the program didn't reach its target for the k-points.", "r²SCAN": 0.543, "PBEsol": 0.535, "LAK": 0.568, "PBEsol+SOC": 0.564}, {"member": "Σ35 (513)[11-2] symmetric tilt boundary, at 122.9°", "r²SCAN": 0.514, "PBEsol": 0.503, "LAK": 0.534, "PBEsol+SOC": 0.527}, {"member": "Σ93 (825)[11-2] symmetric tilt boundary, at 127.8°", "note": "In the transmission's longer slab r²SCAN leaves a force of 0.13 eV/Å on a relaxed atom.", "r²SCAN": 0.653, "PBEsol": 0.633, "LAK": 0.692, "PBEsol+SOC": 0.672}, {"member": "Σ7 (321)[-111] symmetric tilt boundary, at 135.6°", "r²SCAN": 0.757, "PBEsol": 0.724, "LAK": 0.819, "PBEsol+SOC": 0.742}, {"member": "Σ29 (423)[11-2] symmetric tilt boundary, at 149.6°", "note": "In the transmission's longer slab r²SCAN leaves a force of 0.11 eV/Å on a relaxed atom.", "r²SCAN": 0.544, "PBEsol": 0.528, "LAK": 0.575, "PBEsol+SOC": 0.571}, {"member": "Σ25 (534)[11-2] symmetric tilt boundary, at 156.9°", "note": "In PBEsol+SOC: the program didn't reach its target for the k-points. In the transmission's longer slab r²SCAN leaves a force of 0.10 eV/Å on a relaxed atom.", "r²SCAN": 0.587, "PBEsol": 0.57, "LAK": 0.62, "PBEsol+SOC": 0.619}, {"member": "Σ77 (645)[11-2] symmetric tilt boundary, at 161.4°", "r²SCAN": 0.49, "PBEsol": 0.476, "LAK": 0.515, "PBEsol+SOC": 0.523}, {"member": "Σ55 (756)[11-2] symmetric tilt boundary, at 164.5°", "r²SCAN": 0.464, "PBEsol": 0.454, "LAK": 0.486, "PBEsol+SOC": 0.509}, {"member": "Σ3 (111)[1-10] symmetric tilt boundary, at 180°", "r²SCAN": 0.0969, "PBEsol": 0.0956, "LAK": 0.0989, "PBEsol+SOC": 0.139}], "agreement": {"margin": 0.02, "all methods": {"on_each_member's_sign": {"agree": 20, "disagree": 0}, "on_each_pair's_order": {"agree": 165, "disagree": 0, "too_close_to_tell": 25}}, "PBEsol against r²SCAN": {"on_each_member's_sign": {"agree": 20, "disagree": 0}, "on_each_pair's_order": {"agree": 173, "disagree": 0, "too_close_to_tell": 17}, "mean_difference": -0.0128, "mean_absolute_difference_as_percent_of_the_mean_size": 2.5, "mean_absolute_difference_in_changes_between_members_as_percent_of_their_mean_size": 4.7}, "LAK against r²SCAN": {"on_each_member's_sign": {"agree": 20, "disagree": 0}, "on_each_pair's_order": {"agree": 173, "disagree": 0, "too_close_to_tell": 17}, "mean_difference": 0.0286, "mean_absolute_difference_as_percent_of_the_mean_size": 5.6, "mean_absolute_difference_in_changes_between_members_as_percent_of_their_mean_size": 8.4}, "PBEsol+SOC against r²SCAN": {"on_each_member's_sign": {"agree": 20, "disagree": 0}, "on_each_pair's_order": {"agree": 166, "disagree": 0, "too_close_to_tell": 24}, "mean_difference": 0.0278, "mean_absolute_difference_as_percent_of_the_mean_size": 5.7, "mean_absolute_difference_in_changes_between_members_as_percent_of_their_mean_size": 10.5}}}]}